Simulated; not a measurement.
{"fragment": "SiBr4", "formula": "SiBr4", "face": "Mo(111)", "about": "Part of a network of reactions for the thermal atomic layer deposition of Mo on itself. The slab was cut from the crystal at rev-vdW-DF2's lattice (a = 3.149 Å), and is 9.7 Å thick, with its lowest 50% of atoms held. In rev-vdW-DF2 its surface energy is 8% above that of the lowest face that was tried, (110). In rev-vdW-DF2's tests of this slab with Cl, CO and an adatom, a finer k-mesh than the energies' moved an energy of adsorption by up to 0.03 eV (1.5%), a wider cell (where the site was the same) by 0.010 eV (0.6%), and more held layers by 0.06 eV (3.7%), where the percentages are of those energies' mean size.", "method": "Plane-wave PAW DFT. rev-vdW-DF2 made the structures and vibrations, from starts that learned potentials proposed, and r²SCAN+rVV10, optB88-vdW and RPBE are single points on those structures. optB88-vdW is close kin to rev-vdW-DF2, so their agreement shows little, and RPBE has no dispersion, so it binds large fragments too weakly. A star marks what is adsorbed. Each fragment is alone in its cell on a clean face, where a film that grows is crowded and rough. Energies are electronic, with no zero-point energy unless they say so. The slab is Mo84, with its lowest 42 atoms held, in a cell of 1.20 nm² by 27.5 Å, with a dipole correction. Its k-mesh is 2×2 shifted for structures and 3×3 shifted for energies, which are extrapolated from a Gaussian smearing of 0.2 eV. Each energy had a search for lower electronic states. rev-vdW-DF2's also tested for a magnet, and the other methods have spin only where it found one. Free molecules and solids were relaxed in rev-vdW-DF2 too, in cells and meshes of their own, and each method has one cutoff for them and the slab. Atoms count as bonded within 1.22 times the sum of their covalent radii plus 0.1 Å, and hollows of different stacking aren't told apart. Wavenumbers are with the slab held still, so by the reduced mass the stretch of a bond to one of its atoms is too low, by up to about half where that atom is much the lighter.", "search": "The learned potential PET-MAD relaxed 112 starts, which were made by bringing the free molecule down onto the face, so a form that lies behind a barrier isn't among them. It then tried 96 changes to the lowest. Another learned potential relaxed 144 more starts. DFT relaxed 4 of the proposed structures.", "known_errors": ["Against 9 binding energies of H, O and small molecules on Ru, Rh and Ir, derived from measurements, the mean absolute error was 0.33 eV (29% of the mean size) in rev-vdW-DF2, 0.49 (43%) in r²SCAN+rVV10, 0.33 (29%) in optB88-vdW and 0.29 (25%) in RPBE. In rev-vdW-DF2, all of them were too strong. RPBE's error is mostly that of NH₃ and two alkanes, which it binds too weakly or not at all. In rev-vdW-DF2, 7 differences between them of over 0.2 eV (0.61 on average) were 25% off, and 100% had the right sign. So rev-vdW-DF2 missed our pass mark (0.2 eV and 25%, with differences under 50% off and 85% right in sign). Trends between faces are barely tested. No measured case had a halogen, a precursor or a large ligand, or was on Mo or a compound.", "A random 75 early fragments were searched again, about three times as hard and from another seed. In rev-vdW-DF2 that found a state over 0.1 eV lower (3% of a mean formation energy) in 6 of them, by at most 0.8 eV. The larger ones among them had had about 50 to 65 starts on PET-MAD, where later ones have 112."], "first_starts_that_became_something_else_on_PET-MAD": {"4 Br* + Si*": 67, "SiBr* + 3 Br*": 28, "SiBr2* + 2 Br*": 8, "SiBr3* + Br*": 7}, "outcome": "No minimum was found in which it stays whole. In rev-vdW-DF2 the lowest of its starts relaxed to 4 Br* + Si*.", "run_times": ["a search for a fragment's poses with the learned potential PET-MAD (89 atoms): 822 s on 16 vCPUs (AMD EPYC).", "relaxations with a learned potential, and not DFT (89 atoms): 37 s on one shared H100.", "rev-vdW-DF2 relaxation of a slab, 5 runs (84 to 89 atoms): 71 to 810 s each on 16 vCPUs (AMD EPYC, Intel Xeon).", "rev-vdW-DF2 single point on a slab, with a search for lower electronic states, 2 runs (84 atoms): 73 to 595 s each on 16 vCPUs (AMD EPYC, Intel Xeon).", "r²SCAN+rVV10 single point on a slab, with a search for lower electronic states (84 atoms): 220 s on 16 vCPUs (AMD EPYC).", "optB88-vdW single point on a slab, with a search for lower electronic states (84 atoms): 70 s on 16 vCPUs (AMD EPYC).", "RPBE single point on a slab, with a search for lower electronic states (84 atoms): 80 s on 16 vCPUs (AMD EPYC)."]}